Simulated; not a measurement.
{"formula": "AgZn4Al2", "space_group": "R-3m", "property": "electric field gradients and quadrupole couplings", "method": {"name": "r²SCAN", "program": "dft", "known_error": "In our tests on 74 crystals, 83 quadrupole couplings of various elements lay typically 10% from the measured ones, and within 25% four times in five, though small ones can be far off."}, "notes": ["The gradients are for atoms at rest. Vzz is the tensor's principal value of largest size. A coupling is the size of eQVzz/h, for the isotope's tabulated quadrupole moment Q (Stone, IAEA, INDC(NDS)-0833, 2021). A site's number counts its element's sites in the structure's order."], "caution": "Some of these results are doubtful; see the notes after them.", "values": {"sites": {"Ag": {"Vzz_1e21_V_per_m2": 4.2, "asymmetry": 0.0}, "Zn1": {"Vzz_1e21_V_per_m2": -0.51, "asymmetry": 0.0, "isotope": "67Zn", "quadrupole_coupling_size_MHz": 1.5, "highest_NQR_line_MHz": 0.449}, "Zn2": {"Vzz_1e21_V_per_m2": -1.08, "asymmetry": 0.0, "isotope": "67Zn", "quadrupole_coupling_size_MHz": 3.2, "highest_NQR_line_MHz": 0.96}, "Al": {"Vzz_1e21_V_per_m2": 0.55, "asymmetry": 0.0, "Vzz_axis": "along c (towards a neighbouring Zn)", "isotope": "27Al", "quadrupole_coupling_size_MHz": 1.96, "highest_NQR_line_MHz": 0.589}}}, "structure": {"cell": {"a": 2.795, "c": 49.478}, "sites": [["Ag", "3a", 0, 0, 0], ["Zn", "6c", 0, 0, 0.1447], ["Zn", "6c", 0, 0, 0.2876], ["Al", "6c", 0, 0, 0.2344]], "relaxed_in": "r²SCAN", "starting_structure": "a calculated one from the Alexandria database"}, "ground_state": {"method": "r²SCAN", "program": "dft", "energy_above_hull_meV_per_atom": 121, "magnetic_order": "none"}, "notes_on_the_results": {"notes": ["By Löwdin's projections, Al's p orbital along the axis of Vzz holds 1.02 electrons, and the two across it 0.74 each on average. These counts move charge from anions to cations, so they compare only between sites with like neighbours, and to about 0.03 electron. In our tests such counts followed large changes of a gradient, but not always those of about 10%.", "At Ag, Zn1 and Zn2, a coarser mesh of k-points may change the gradient by up to a quarter, or by 0.04 × 10²¹ V/m² where it is small."]}, "run_times": {"this_property": ["r²SCAN single point with electric field gradients (7 atoms, 4,096 k-points): 10 s on 16 vCPUs (AMD EPYC).", "r²SCAN single point with electric field gradients (7 atoms, 1,728 k-points): 20 s on 4 vCPUs (Intel Xeon).", "r²SCAN single point (7 atoms, 784 k-points): 27 s on 4 vCPUs (Intel Xeon).", "Together these used 5.8 vCPU-minutes."]}}